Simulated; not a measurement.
{"formula": "Zr4Ru5Al", "space_group": "P4/mmm", "property": "Mössbauer parameters", "of": {"nucleus": "99Ru"}, "method": {"name": "r²SCAN", "program": "dft", "known_error": "In our tests its isomer shifts missed 11 measured ones by 0.06 mm/s on average, of a range of 1.9."}, "notes": ["The parameters are for atoms at rest. Velocities are for the γ ray of 89.4 keV. The coupling is eQVzz, for the excited level's tabulated quadrupole moment Q of +231 mb (Stone, IAEA, INDC(NDS)-0833, 2021). A site's number counts its element's sites in the structure's order.", "The isomer shift is against Ru metal, from the density at the nucleus by a straight line that is fitted to the measured shifts of 11 sites. Four of those are complex ions, which we calculated in salts of our own choice. We haven't compared this nucleus's calculated couplings with measured ones."], "structure": {"cell": {"a": 3.225, "c": 15.915}, "sites": [["Zr", "2g", 0, 0, 0.1038], ["Zr", "2g", 0, 0, 0.3115], ["Ru", "1c", 0.5, 0.5, 0], ["Ru", "2h", 0.5, 0.5, 0.2049], ["Ru", "2h", 0.5, 0.5, 0.4094], ["Al", "1b", 0, 0, 0.5]], "relaxed_in": "r²SCAN", "starting_structure": "a calculated one from the Open Quantum Materials Database"}, "values": {"sites": {"Ru1": {"isomer_shift_mm_per_s": -0.03, "quadrupole_coupling_mm_per_s": 0.06, "Vzz_1e21_V_per_m2": 0.75, "asymmetry": 0, "Vzz_axis": "along c"}, "Ru2": {"isomer_shift_mm_per_s": -0.03, "quadrupole_coupling_mm_per_s": 0.09, "Vzz_1e21_V_per_m2": 1.14, "asymmetry": 0, "Vzz_axis": "along c"}, "Ru3": {"isomer_shift_mm_per_s": -0.3, "quadrupole_coupling_mm_per_s": -0.46, "Vzz_1e21_V_per_m2": -5.88, "asymmetry": 0, "Vzz_axis": "along c (towards a neighbouring Ru)"}}, "mean_isomer_shift_mm_per_s": -0.14}, "ground_state": {"method": "r²SCAN", "program": "dft", "energy_above_hull_meV_per_atom": 21, "magnetic_order": "none"}, "notes_on_the_results": {"notes": ["By Löwdin's projections, Ru1's d orbitals hold 7.44 electrons, and dxy + dx²−y² − (dxz + dyz)/2 − dz² is +0.01, with z along the axis of Vzz; Ru2's d orbitals hold 7.42 electrons, and dxy + dx²−y² − (dxz + dyz)/2 − dz² is +0.02, with z along the axis of Vzz; Ru3's d orbitals hold 7.51 electrons, and dxy + dx²−y² − (dxz + dyz)/2 − dz² is −0.09, with z along the axis of Vzz. These counts move charge from anions to cations, so they compare only between sites with like neighbours, and to about 0.03 electron. A positive imbalance makes Vzz more positive, but uneven p orbitals, which aren't counted, often outweigh it."]}, "run_times": {"this_property": ["r²SCAN single point with electric field gradients, 2 runs (10 atoms): 10 s (1,176 k-points) and 16 s (2,400 k-points) on 16 vCPUs (AMD EPYC).", "r²SCAN single point (10 atoms, 512 k-points): 21 s on 4 vCPUs (AMD EPYC).", "Together these used 8.3 vCPU-minutes."]}}